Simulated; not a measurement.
{"formula": "VOBr", "space_group": "Pmmn", "property": "magnetic ordering temperature, exchange couplings and magnons", "method": {"name": "r²SCAN+U+rVV10 (U = 1 eV on V) fit to collinear orders' energies, with a classical Monte Carlo", "program": "The DFT code and UppASD 6.0.2", "known_error": "On oxides and fluorides with a U it was mostly too low, and came within a quarter of the measured ordering temperature for 7 of 9 in our first test but only 1 of 11 in a second, where it gave 0.1 to 2 times the measured one, and it was far too high for a ferromagnetic iodide."}, "notes": ["The couplings are from the energies of collinear orders, with the relaxed crystal held. 19 runs were made, in cells of up to 24 atoms. The k-meshes have 20 to 80 points. The order's distortion, which is averaged out of the structure, is left out of these runs too. It lowers the calculated order, so the model can understate that order's stability and its ordering temperature.", "The Curie–Weiss temperature is much rougher than an ordering temperature, and can have the wrong sign where couplings compete.", "A coupling's neighbours are the number of such pairs that an atom of its first site has, on average.", "With the same couplings, quantum spins S would have mean-field and Curie–Weiss temperatures (S + 1)/S times as large as these classical ones.", "With a U the couplings and magnons may still be too strong. Classical spins order too low, which can hide that in the temperature.", "The remaining notes are on the crystal's structure and ground state.", "In our tests on oxides, the gap in r²SCAN with a U missed measured ones by 0.5 eV on average, and was about as often too wide as too narrow.", "r²SCAN+U+rVV10 can choose the wrong magnetic order, or give one to a crystal that really has none."], "caution": "Some of these results are doubtful; see the notes after them.", "values": {"neel_temperature_K": null, "mean_field_temperature_K": 58, "curie_weiss_temperature_K": -18, "model_keeps_the_order": true, "magnon_bandwidth_meV": 19, "fastest_magnon_speed_km_per_s": 9.3, "mean_spins_with_what_they_induce_μB": {"V": 2.0}, "chief_couplings": [{"pair": "V–V", "distance_Å": 3.11, "neighbours": 4, "spins": "half opposed", "J_meV": 2.56}, {"pair": "V–V", "distance_Å": 3.42, "neighbours": 2, "spins": "opposed", "J_meV": -1.3}, {"pair": "V–V", "distance_Å": 3.76, "neighbours": 2, "spins": "opposed", "J_meV": -6.51}, {"pair": "V–V", "distance_Å": 5.08, "neighbours": 4, "spins": "parallel", "J_meV": -0.04}, {"pair": "V–V", "distance_Å": 5.75, "neighbours": 4, "spins": "half opposed", "J_meV": 0.12}, {"pair": "V–V", "distance_Å": 6.16, "neighbours": 4, "spins": "half opposed", "J_meV": 0.24}, {"pair": "V–V", "distance_Å": 6.84, "neighbours": 2, "spins": "parallel", "J_meV": -0.28}, {"pair": "V–V", "distance_Å": 7.09, "neighbours": 4, "spins": "half opposed", "J_meV": 0.02}]}, "structure": {"origin_choice": 2, "cell": {"a": 3.418, "b": 3.759, "c": 8.42}, "sites": [["V", "2a", 0.25, 0.25, 0.1069], ["O", "2b", 0.25, 0.75, 0.0401], ["Br", "2b", 0.25, 0.75, 0.6731]], "relaxed_in": "r²SCAN+U+rVV10 (U = 1 eV on V)", "starting_structure": "a measured one from the Crystallography Open Database"}, "ground_state": {"method": "r²SCAN+U+rVV10", "program": "dft", "energy_above_hull_meV_per_atom": 0, "magnetic_order": "antiferromagnetic"}, "notes_on_the_results": {"notes": ["They are fitted to E = −Σ J e·e over pairs of unit vectors, so a positive J favours parallel spins. There are 8 couplings, out to 7.1 Å, which take in those of longer bonds. The fit misses the energies by 0.02 meV per spin, where those energies span 21 meV per spin.", "All of one atom's couplings add up to: V +14.9 meV. In such a sum each counts as positive where it favours this order. In the model, parallel spins lie 9.7 meV per spin above this order, with the structure held.", "In the model this order is stable against every small turn, so no spiral, canting or other order lies lower.", "In a classical Monte Carlo (UppASD) it orders at 13 K, against 58 K in mean field. In two directions or three the order has next to no stiffness against a slow twist, since its couplings are weak there, or cancel. The Monte Carlo's figure then rests on what little holds the order together, and on the shape of the sample that was simulated, so it isn't given as a value. Whether and where the real crystal orders would also depend on quantum fluctuations and on the anisotropy, which is left out.", "The magnons are from linear spin-wave theory without anisotropy. The lowest branch's long waves travel at up to 6.4 km/s. Another branch, with little or no gap, reaches 9.3 km/s, by the same theory in our own scripts. The second is taken as the magnons' speed.", "The remaining notes are on the crystal's structure and ground state.", "In its magnetic order, a distortion strains the crystal by up to 0.4%, which is averaged out in the structure that is given."]}, "run_times": {"this_property": ["r²SCAN+U+rVV10 single point, 14 runs (spin-polarised): from 8 s (6 atoms, 80 k-points) to 42 s (24 atoms, 20 k-points) on 4 vCPUs (AMD EPYC), summing to 3.6 min.", "r²SCAN+U+rVV10 single point, 5 runs (24 atoms, 24 k-points, spin-polarised): 7 to 11 s each on 16 vCPUs (AMD EPYC), summing to 43 s.", "UppASD, classical Heisenberg Monte Carlo temperature scan with the model's ground state and spin waves (4 spins and 52 couplings per cell, supercells of some thousands of spins): 58 s on 16 vCPUs (AMD EPYC).", "Together these used 41 vCPU-minutes."]}}